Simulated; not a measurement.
{"formula": "LaCoC2", "space_group": "Cc", "property": "Seebeck coefficient against doping and temperature", "of": {"carriers": "holes"}, "method": {"name": "Boltzmann equation at a constant relaxation time, on r²SCAN's bands with spin–orbit coupling", "program": "The DFT code and BoltzTraP2 26.3.1", "known_error": "In our tests on six undoped semimetals at 300 K, it had the wrong sign in four, and missed the measured coefficients by 9 to 177 μV/K. In later tests with the DFT code on ScAs and WSi₂, whose bands overlap by over 1 eV, it had the right signs, and missed their small coefficients by up to 7 μV/K. In our tests on 18 doped crystals with gaps under 1 eV in r²SCAN, it missed 76 measured coefficients by 24 μV/K in the median, and nine in ten by under 100."}, "notes": ["BoltzTraP2 interpolated the bands from 511 k-points that symmetry leaves distinct, and misses further points near the edges by about 1 meV.", "The undoped values hang on the gap, and the coefficient above all on the assumption that electrons and holes have the same relaxation time.", "Each mass is that of one parabolic band with as many holes and the same conductivity or Seebeck coefficient. Those are of the holes alone, and count the undoped crystal's own among them.", "The values without an axis are for grains of all orientations side by side. In so low a symmetry the axes are the conductivity's principal ones, which are found anew at each doping and temperature.", "While one sign of carrier conducts, the coefficient depends on how the relaxation time changes with energy, and not on its length. The second set of values has scattering in proportion to the density of states, which in doped crystals missed measurements by more, nearly always falling short, and sometimes had the wrong sign.", "Doping only moves the Fermi level in the static crystal's bands, which is crude at 10²¹ per cm³. Phonon drag and polarons are left out, and whether the crystal can be so doped or so heated isn't calculated."], "caution": "Some of these results are doubtful; see the notes after them.", "structure": {"cell": {"a": 5.464, "b": 5.465, "c": 7.403, "beta": 102.31}, "sites": [["La", "4a", 0, 0.075, 0], ["Co", "4a", 0.0582, 0.4271, 0.6934], ["C", "4a", 0.332, 0.1773, 0.7717], ["C", "4a", 0.4836, 0.0765, 0.9238]], "relaxed_in": "r²SCAN", "starting_structure": "a calculated one from the Materials Project"}, "values": {"net_doping_per_cm3": [1e+18, 1e+19, 1e+20, 1e+21], "seebeck_coefficient_microvolt_per_K": {"300 K": [-9, 2, 85, 64], "600 K": [-27, -24, 3, 91], "900 K": [-33, -32, -20, 64]}, "seebeck_coefficient_with_scattering_by_density_of_states_microvolt_per_K": {"300 K": [-35, -30, 28, 45], "600 K": [-5, -4, 10, 56], "900 K": [-5, -4, 1, 35]}, "seebeck_coefficient_by_axis_microvolt_per_K": {"best conducting": {"300 K": [-13, -3, 79, 65], "600 K": [-28, -25, 2, 100], "900 K": [-36, -35, -23, 57]}, "second": {"300 K": [73, 83, 140, 62], "600 K": [22, 25, 53, 88], "900 K": [0, 1, 14, 82]}, "third": {"300 K": [-169, -168, -132, 65], "600 K": [-161, -160, -155, 41], "900 K": [-125, -125, -120, -6]}}, "conductivity_over_relaxation_time_1e18_per_ohm_m_s": {"300 K": [3.6, 3.6, 4.1, 19], "600 K": [10, 10, 10, 19], "900 K": [17, 17, 17, 20]}, "conductivity_over_relaxation_time_by_axis_1e18_per_ohm_m_s": {"best conducting": {"300 K": [5.4, 5.4, 6.1, 28], "600 K": [15, 15, 15, 27], "900 K": [25, 24, 24, 29]}, "second": {"300 K": [3.7, 3.7, 5.0, 28], "600 K": [11, 11, 12, 26], "900 K": [21, 21, 21, 28]}, "third": {"300 K": [1.7, 1.6, 1.1, 2.0], "600 K": [4.2, 4.1, 3.6, 2.6], "900 K": [6.6, 6.5, 6.2, 4.6]}}, "undoped_seebeck_coefficient_microvolt_per_K": {"300 K": -10, "600 K": -28, "900 K": -33}, "undoped_seebeck_coefficient_with_scattering_by_density_of_states_microvolt_per_K": {"300 K": -36, "600 K": -5, "900 K": -5}, "undoped_seebeck_coefficient_by_axis_microvolt_per_K": {"best conducting": {"300 K": -14, "600 K": -28, "900 K": -36}, "second": {"300 K": 71, "600 K": 22, "900 K": 0}, "third": {"300 K": -169, "600 K": -161, "900 K": -125}}, "undoped_conductivity_over_relaxation_time_1e18_per_ohm_m_s": {"300 K": 3.6, "600 K": 10, "900 K": 17}, "undoped_conductivity_over_relaxation_time_by_axis_1e18_per_ohm_m_s": {"best conducting": {"300 K": 5.4, "600 K": 15, "900 K": 25}, "second": {"300 K": 3.7, "600 K": 11, "900 K": 21}, "third": {"300 K": 1.7, "600 K": 4.2, "900 K": 6.6}}, "undoped_carriers_of_each_sign_per_cm3": {"300 K": 7.1e+19, "600 K": 2.4e+20, "900 K": 4.9e+20}, "fermi_level_below_the_valence_band_top_eV": {"300 K": [-0.01, -0.01, 0.01, 0.12], "600 K": [-0.01, -0.01, 0.0, 0.1], "900 K": [-0.01, -0.01, 0.0, 0.08]}, "conductivity_mass_in_electron_masses": {"300 K": [1.3, 1.3, 1.3, 1.4], "600 K": [1.5, 1.5, 1.5, 1.6], "900 K": [1.8, 1.8, 1.8, 1.9]}, "seebeck_mass_in_electron_masses": {"300 K": [2.8, 2.8, 2.8, 2.2], "600 K": [2.4, 2.4, 2.3, 2.1], "900 K": [2.2, 2.2, 2.1, 2.0]}, "highest_power_factor_over_relaxation_time_1e10_W_per_m_K2_s": {"300 K": 11, "600 K": 15, "900 K": 8.4}, "doping_at_that_power_factor_per_cm3": {"300 K": 4e+20, "600 K": 1e+21, "900 K": 1e+21}, "seebeck_coefficient_at_that_power_factor_microvolt_per_K": {"300 K": 108, "600 K": 91, "900 K": 64}, "gap_of_these_bands_eV": 0.01}, "ground_state": {"method": "r²SCAN", "program": "dft", "energy_above_hull_meV_per_atom": 0, "magnetic_order": "none"}, "notes_on_the_results": {"notes": ["The undoped crystal's own electrons and holes change the coefficient by 10 μV/K or more up to 10²⁰ per cm³ at 300 K, up to 10²¹ at 600 K and up to 10²¹ at 900 K, and the second set's often at heavier doping and lower temperature too. Those values, of which some even have their sign reversed, hang on the gap, and on giving electrons and holes the same relaxation time. r²SCAN usually makes a gap too narrow. HSE06 gives these bands a gap of 0.31 eV.", "The bands have next to no gap or overlap, against a gap or overlap of under 0.05 eV without spin–orbit coupling. A narrow gap or an overlap can change much with the method, and these results with it. r²SCAN puts empty f bands too low and filled ones too high, so these results would be unreliable if the narrow f bands of La lay near a band edge, which this calculation doesn't tell.", "Within 0.3 eV of their top, the valence bands have maxima at the zone-boundary point k = (0.5, 0.5, −0.5) (2 valleys). Here k is in the reciprocal axes of the conventional cell. Valleys with a barrier of under 15 meV between them count as one.", "If the real crystal has a gap, even HSE06 may leave it too narrow or closed, since the structure was relaxed without one, which can move the bonds that set it.", "The highest power factor is sought among the dopings of 10¹⁷ to 10²¹ per cm³ that give the coefficient the carriers' own sign, and leave the Fermi level within 0.5 eV of the gap. At 600 and 900 K it is still rising at one of those limits. At 600 and 900 K its coefficient is under 100 μV/K in size, so the carriers' own conduction of heat would leave a poor thermoelectric.", "The remaining notes are on the crystal's structure and ground state.", "The ground state's bands, in r²SCAN, touch or overlap only slightly, and that functional can close a real gap."]}, "run_times": {"this_property": ["r²SCAN+SOC single point with band energies, 3 runs (8 atoms, 484 k-points): from 37 s (bands at 116 k-points) to 40 s (bands at 306 k-points) on 16 vCPUs (AMD EPYC), summing to 1.9 min.", "BoltzTraP2, band interpolation and Boltzmann transport (8 atoms, 16 bands, 511 irreducible k-points): 11 s on 4 vCPUs (AMD EPYC).", "BoltzTraP2, band interpolation and search for valleys (8 atoms, 16 bands, 511 irreducible k-points): 7 s on 4 vCPUs (AMD EPYC).", "Together these used 32 vCPU-minutes."]}}